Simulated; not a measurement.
{"formula": "ZnFe2O4", "space_group": "Fd-3m", "property": "relaxed structure and ground state", "method": {"name": "r²SCAN+rVV10", "program": "dft", "in_general": "The crystal is relaxed with density functional theory in a plane-wave PAW code, using r²SCAN+rVV10, with spin. That is r²SCAN, a meta-GGA functional, with the nonlocal rVV10 term for dispersion forces. DFT starts from a learned potential's guess (PET-MAD or PET-OMat) where that lies near the starting structure, and from the starting structure too where the guess goes far. A few collinear magnetic orders are tried wherever a moment survives, and the relaxation keeps the starting symmetry unless such an order lowers it. All this is at 0 K, for perfectly ordered crystals, without zero-point energy, spin–orbit coupling or a Hubbard U."}, "structure": {"origin_choice": 2, "cell": {"a": 8.4}, "sites": [["Zn", "8a", 0.125, 0.125, 0.125], ["Fe", "16d", 0.5, 0.5, 0.5], ["O", "32e", 0.2601, 0.2601, 0.2601]], "relaxed_in": "r²SCAN+rVV10", "starting_structure": "a measured one from the Crystallography Open Database", "before_relaxation": {"space_group": "Fd-3m", "origin_choice": 2, "cell": {"a": 8.441}, "sites": [["Zn", "8a", 0.125, 0.125, 0.125], ["Fe", "16d", 0.5, 0.5, 0.5], ["O", "32e", 0.2605, 0.2605, 0.2605]]}}, "values": {"volume_Å3_per_atom": 10.58, "density_g_per_cm3": 5.4, "formation_energy_eV_per_atom": -1.682, "cohesive_energy_eV_per_atom": 4.96, "band_gap_eV": 1.29, "least_direct_gap_eV": 1.29, "magnetic_order": "antiferromagnetic", "net_spin_moment_μB_per_formula_unit": 0.0, "largest_atomic_spin_moment_μB": 3.89}, "measured": ["Measured at an unlisted temperature: a = 8.441 Å (Levy et al., Physics and Chemistry of Minerals, 2000; COD 9006893). The relaxed volume is 1.4% smaller. In the measured cell, the relaxed fractional coordinates put every atom within 0.01 Å of its measured place."], "notes_on_the_results": {"notes": ["Relaxed ZnFe₂O₄: space group Fd-3m, 14 atoms in the primitive cell, 10.58 Å³ per atom, 5.40 g/cm³", "Neighbours: Zn has 4 O at 1.97 Å [ZnO₄ tetrahedron]. Fe has 6 O at 2.02 Å [FeO₆ octahedron, angles 85 to 95°]. O has 1 Zn at 1.97 Å and 3 Fe at 2.02 Å. The shortest Fe–Fe distance is 2.97 Å, Zn–Fe 3.48 Å and Zn–Zn 3.64 Å.", "Formation energy: −1.682 eV per atom, from hcp Zn (space group P6_3/mmc), ferromagnetic bcc Fe (space group Im-3m) and O₂ molecules.", "Cohesive energy: 4.96 eV per atom, from free atoms. The elements' own are Zn 1.68, Fe 4.92, O 2.85. The calculated values leave out spin–orbit coupling, which lowers the cohesive energy of this crystal by 0.02 eV per atom, to 4.94. That estimate has only the changes in the elements' own cohesive energies.", "Magnetism: antiferromagnetic, with no net moment. Spins are opposed in 2/3 of the Fe–Fe pairs at 2.97 Å. The spins form (210) layers 0.9 Å apart, two up and two down. The moments within atomic spheres, whose radii are about 0.4 of each atom's shortest bond and so grow with it, are Fe ±3.89, O ±0.10 μB.", "This is the lowest state found from six collinear starts. On the structure relaxed from parallel spins, rougher runs with fewer k-points give the states these energies in meV per Fe, by the share of Fe–Fe pairs that are opposed: this order (2/3 at 2.98 Å and 1/3 at 5.15 Å), −33; 1/3 at 2.98 Å and 2/3 at 5.15 Å, −27; 2/3 at 2.98 Å and 2/3 at 5.15 Å, −22; half at 2.98 Å and half at 5.15 Å, −16.5; parallel, 0. With each relaxed and with the full k-points, this state lies 37 meV per Fe below parallel spins. The list leaves out the state without moments, which lies at +1444.", "This order strains the crystal by up to 0.4%, which is averaged out in the structure above.", "Band gap (r²SCAN+rVV10): 1.29 eV, direct. That is in the zone of the magnetic cell, which is twice as large as the crystal's primitive cell and folds its bands."]}, "run_times": {"this_calculation": ["r²SCAN+rVV10 single point, 7 runs (14 atoms): from 14 s (4×4×4 k-mesh, spin-polarised) to 31 s (5×5×5 k-mesh, spin-polarised, light settings) on 4 vCPUs (Intel Xeon), summing to 2.4 min.", "r²SCAN+rVV10 single point, 5 runs (spin-polarised): from 22 s (28 atoms, 150 k-points) to 46 s (28 atoms, 54 k-points, light settings) on 16 vCPUs, summing to 3.1 min.", "r²SCAN+rVV10 relaxation, 3 runs: from 8 s (14 atoms, 7×7×7 k-mesh, 3 steps) to 2.5 min (28 atoms, 36 k-points, spin-polarised, 6 steps) on 16 vCPUs (Intel Xeon), summing to 3.0 min.", "r²SCAN+rVV10 relaxation (14 atoms, 5×5×5 k-mesh, 6 steps): 28 s on 4 vCPUs (Intel Xeon).", "r²SCAN+rVV10 single point with band energies, 2 runs (28 atoms, 150 k-points, spin-polarised): 96 s (bands at 14 k-points) and 2.5 min (bands at 64 k-points) on 16 vCPUs (Intel Xeon).", "Together these used 2.9 vCPU-hours."]}}